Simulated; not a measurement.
{"formula": "BaNiRhZn", "space_group": "R3m", "property": "electric field gradients and quadrupole couplings", "method": {"name": "r²SCAN", "program": "our DFT code", "known_error": "In our tests on 74 crystals, none a known magnet or with a U, 83 quadrupole couplings lay typically 10% from the measured ones, but small ones can be far off, and in four salts with nearly degenerate d orbitals Fe's Mössbauer splittings were mostly 1.6 to 3 times too large."}, "notes": ["The gradients are for atoms at rest. Vzz is the tensor's principal value of largest size. A coupling is the size of eQVzz/h, for the isotope's tabulated quadrupole moment Q (Stone, IAEA, INDC(NDS)-0833, 2021).", "The gradient at Ni is less sure than the known error says. In our repeats of gradients over 0.3 × 10²¹ V/m² that passed our other checks, our DFT code's and VASP's sizes differed by over a quarter at 17 of 48 sites of Ni and 12 of 44 of Ir, against 4% of all others.", "The gradients are those of the magnetic state, whose order, uneven filling of the orbitals or slight distortion can give a site a gradient or an asymmetry that the structure's symmetry forbids. Where it makes a site's atoms differ, the largest is given. An NQR line leaves out the hyperfine field of that order, which would split it."], "caution": "Some of these results are doubtful; see the notes after them.", "values": {"sites": {"Ba": {"Vzz_1e21_V_per_m2": -13.1, "asymmetry": 0.0, "isotope": "137Ba", "quadrupole_coupling_size_MHz": 74.5, "highest_NQR_line_MHz": 37.3}, "Ni": {"Vzz_1e21_V_per_m2": 0.04}, "Rh": {"Vzz_1e21_V_per_m2": 5.32, "asymmetry": 0.0}, "Zn": {"Vzz_1e21_V_per_m2": 9.97, "asymmetry": 0.0, "Vzz_axis": "along c", "isotope": "67Zn", "quadrupole_coupling_size_MHz": 29.4, "highest_NQR_line_MHz": 8.83}}}, "structure": {"cell": {"a": 4.332, "c": 16.336}, "sites": [["Ba", "3a", 0, 0, 0], ["Ni", "3a", 0, 0, 0.1761], ["Rh", "3a", 0, 0, 0.8202], ["Zn", "3a", 0, 0, 0.4976]], "relaxed_in": "r²SCAN", "starting_structure": "a calculated one from the Alexandria database"}, "ground_state": {"method": "r²SCAN", "program": "our DFT code", "energy_above_hull_meV_per_atom": 29, "magnetic_order": "ferromagnetic", "kind_of_order_is_decided_in_this_method": false}, "notes_on_the_results": {"notes": ["At Ba, Ni and Rh, a coarser mesh of k-points may change the gradient by up to a quarter, or by 0.04 × 10²¹ V/m² where it is small.", "At Ni the asymmetry comes out as 0.00, and 61Ni's coupling and highest NQR line as 0.154 and 0.077 MHz. Only Vzz is given as a value, and it shows only that the gradient is near zero, since in a metal so small a one may be mostly the k-mesh's noise.", "The remaining notes are on the crystal's structure and ground state.", "The magnetic order is undecided, since the lowest states are too close to rank with confidence. DFT often gives a metal weak moments that the real one lacks, so this one's may not be real."]}, "run_times": {"this_property": ["Our DFT code, r²SCAN single point with electric field gradients, 2 runs (4 atoms, spin-polarised): 75 s (5,324 k-points) and 3.0 min (12,544 k-points) on 16 vCPUs (AMD EPYC)."]}}